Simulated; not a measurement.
{"formula": "Ni8Rh", "space_group": "I4/mmm", "property": "Bader charges", "method": {"name": "r²SCAN, with Bader's analysis of the density", "program": "our DFT code", "known_error": "In our tests on over 100 crystals, our DFT code's and VASP's mean charges of an element differed by 0.01 e in the median, and by about 0.3 e at most, in perchlorates, where our DFT code's match a calculation with all the electrons."}, "notes": ["A Bader charge is not an oxidation state: in a salt it's usually smaller, and in an alloy it also counts how the atoms share the space.", "Our own script averages the atoms' charges, and gives any maximum of the density on a bond between two like atoms of a non-metal or metalloid to those atoms.", "Electrons between the atoms, as in an electride, count as an atom's unless the density has a maximum there.", "The remaining notes are on the crystal's structure and ground state.", "r²SCAN can give a metal moments that are too large, or that the real one lacks, and can choose the wrong order."], "caution": "The crystal's structure or ground state is in some doubt; see the notes after the results.", "values": {"mean_charges_e": {"Ni": 0.04, "Rh": -0.31}, "mean_basin_volumes_Å3": {"Ni": 10.6, "Rh": 14.1}}, "structure": {"cell": {"a": 7.483, "c": 3.526}, "sites": [["Ni", "8h", 0.3306, 0.3306, 0], ["Ni", "8i", 0.3358, 0, 0], ["Rh", "2a", 0, 0, 0]], "relaxed_in": "r²SCAN", "starting_structure": "a calculated one from the Alexandria database"}, "ground_state": {"method": "r²SCAN", "program": "our DFT code", "energy_above_hull_meV_per_atom": 6, "magnetic_order": "ferromagnetic"}, "notes_on_the_results": {"notes": ["The remaining notes are on the crystal's structure and ground state.", "The ground state leaves out spin–orbit coupling, which is strong on Rh, and can change or remove the moments, and with them the order and any gap."]}, "run_times": {"this_property": ["Our DFT code, r²SCAN single point with Bader charges (9 atoms, 1,029 k-points, spin-polarised): 1.9 min on 4 vCPUs (AMD EPYC)."]}}